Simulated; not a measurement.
{"formula": "MgZn3O4", "space_group": "Pmn2_1", "property": "point defect", "of": {"defect": "Cl on O's site", "site": ["O", "2a", 0, 0.1657, 0.6195]}, "method": {"name": "HSE06 supercell at one k-point, with the atoms held where r²SCAN left them after a search in PBEsol, and corrected for its size", "program": "VASP 6.6.1, with our DFT code for the band gap and the permittivities, and pydefect 0.10.1 for the correction", "known_error": "Twenty donors' levels were 0.13 eV from measured ones on average, but the eight deeper than 0.1 eV were 0.3 off and the worst 1.2."}, "notes": ["Charges from +1 to −1 were calculated, in a supercell of 64 atoms whose images lie 10.0 Å apart. There, at one mean-value k-point, away from Γ, VASP relaxed nine defect structures with PBEsol, and then, with r²SCAN, the best at each charge that the defect held. A relaxation stops, often at its first step in the second functional, once it is predicted to gain under 4 meV more in the first or 8 meV in the second, and that gain is counted. One that runs out of steps may have up to 50 meV left. The size correction (after Kumagai and Oba) uses a static permittivity of 7.6 to 8.5 by axis. Of three sites it is on the one that is lowest at a charge of +1, by 0.13 and 0.20 eV in PBEsol. Its other charges were started only there, and on another site its levels may differ.", "Only the nearest neighbours are listed, so longer bonds may be left out.", "The remaining notes are on the crystal's structure and ground state.", "The gap of an oxide of Zn, Cd, In or tetravalent Sn in r²SCAN is often half the real one."], "caution": "Some of these results are doubtful; see the notes after them.", "structure": {"cell": {"a": 6.486, "b": 5.617, "c": 5.187}, "sites": [["Mg", "2a", 0, 0.1659, 0], ["Zn", "2a", 0, 0.8307, 0.4997], ["Zn", "4b", 0.2499, 0.3342, 0.5], ["O", "2a", 0, 0.1657, 0.6195], ["O", "2a", 0, 0.8339, 0.1175], ["O", "4b", 0.2487, 0.3326, 0.1178]], "relaxed_in": "r²SCAN", "starting_structure": "a calculated one from the Alexandria database"}, "values": {"host_band_gap_eV": 3.2, "stable_charges": [1, 0], "transition_levels": [{"charges": "+1/0", "above_valence_band_eV": 3.15, "below_conduction_band_eV": 0.06, "kind": "shallow donor"}]}, "ground_state": {"method": "r²SCAN", "program": "our DFT code", "energy_above_hull_meV_per_atom": 24, "magnetic_order": "none"}, "notes_on_the_results": {"notes": ["VASP then ran HSE06 on two of the defect's structures and on the perfect cell, with the atoms held. Those are the states that were stable in r²SCAN or might become so, and the hybrid hasn't tested any other charge. The valence-band top is the perfect cell's highest level, moved by r²SCAN's step from its k-point to the true top, and the gap of 3.2 eV is HSE06's by our DFT code.", "As the Fermi level rises through the gap, the defect's charge goes from +1 to 0. (+1/0) is shallow: no deeper state of its electron was found, and a hydrogen-like model with a calculated band mass of 0.27 free-electron masses binds it by roughly 0.058 eV. No negative state was found to be stable in the gap.", "Counting from the valence-band top, the study from r²SCAN's energies, in the same gap, has (+1/0) shallow, about 0.058 eV from the conduction-band bottom by a hydrogen-like model.", "At a charge of +1, it has 3 Zn at 2.36 to 2.39 Å and 1 Mg at 2.47 Å, where O had 1 Mg at 1.97 Å and 3 Zn at 1.98 Å.", "In HSE06 some of the charge is in a band at a charge of 0, so that state is left out.", "At a charge of −1 the extra electrons spread widely from each of the search's usual starting structures that settled in PBEsol, whose conduction band lies too low. So three distorted starting structures were relaxed again at a k-point where that band lies 1.08 eV higher. None gave a settled structure with those electrons localised in the gap. A DX centre isn't ruled out.", "These further numbers aren't settled. A state at a charge of 0 isn't counted, since some of the charge is in a band. If it is counted, then by HSE06's own states, at +1 and 0, (+1/0) lies 0.47 eV inside the conduction band. The energy of so spread an electron depends on the cell. At its one k-point, the perfect crystal's lowest empty level lies 0.85 eV above the conduction-band bottom, and the electron gains up to 0.17 eV by exchange with itself.", "A shallow level's depth isn't the hybrid's own, since the model takes its mass and permittivity from the study in r²SCAN. HSE06 often makes so wide a gap too narrow, by a few tenths of an eV or, in the widest, by over 2 eV, so levels may lie further from one edge or both than is given, and one just inside the true gap may be missed."]}, "run_times": {"this_property": ["Our DFT code, r²SCAN single point (16 atoms, 48 k-points): 11 s on 4 vCPUs (AMD EPYC).", "Our DFT code, HSE06 single point with band energies (16 atoms, 54 k-points, bands at 1 k-point): 48 s on 16 vCPUs (AMD EPYC).", "Our DFT code, r²SCAN single point with band energies (16 atoms, 108 k-points, bands at 4 k-points): 14 s on 4 vCPUs (AMD EPYC).", "Our DFT code, r²SCAN DFPT Γ-point phonons, permittivity and Born charges with their ground state (16 atoms, 96 k-points, further k-points of its own for the field's response): 77 s on 16 vCPUs (AMD EPYC).", "pydefect, finite-size charge corrections, 9 runs: 2 to 3 s each on 4 vCPUs (AMD EPYC), summing to 20 s.", "Its runs, timed or not, include those on the perfect crystal, and the semilocal search for the defect's structures."]}}